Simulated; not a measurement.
{"material": "amorphous Ge₁₃Se₅₇S₃₀", "family": "infrared chalcogenide glasses", "design": {"base": "Se", "second": "S", "second_percent": 30, "third": "Ge", "third_percent": 13, "fourth": null, "fourth_percent": 0}, "nominal_atomic_percent": {"Ge": 13.0, "S": 30.0, "Se": 57.0}, "method": "One cell of this glass, which learned potentials quenched from the melt and DFT then relaxed. One cell's values scatter about the glass's. The melts were cooled under a load, which was chosen to bring six trial glasses near their measured densities. So fast a quench leaves more disorder than a real glass has, and the composition may really crystallise or unmix. VASP then calculated the cells in r²SCAN+rVV10 at one k-point, without spin. A cell counts as relaxed if no force is over 0.15 eV/Å. A learned potential proposes how the ions follow a strain or a field, and directions in which it slides are pinned. That can leave one cell's modulus a fifth too high. The moduli are Voigt's averages, an upper bound. Neighbours are counted within 0.4 Å of the sum of their covalent radii but not across four-membered rings, and their means are over the atoms. The mean bond length averages each kind of bond's median. The formation energy is from the elements' crystals and molecules, whose runs had their own cutoff and k-meshes, with no correction. The electrons' responses are plain r²SCAN's. The spectrum is of independent electrons on a finer mesh, with the empty bands raised by HSE06's shift. Tauc's line is fitted where α is 100,000 to 400,000 per cm. The index is at 1550 nm, from that spectrum alone. The index leaves out the defects' absorption, below the Tauc gap or under 0.25 eV in r²SCAN. A nearly gapless cell's index can be a fifth from the others'.", "check_against_measurements": {"summary": "Against measurements on chalcogenide films and glasses, this method's mean error, and its root-mean-square error in a change, were: density 3% low and 4% (32 cases, and 1 with no value); Young's modulus 14% low and 20% (32 cases); index 7% high and 11% (18 cases); dielectric constant κ 4% high and 24% (8 cases, and 2 with no value); Tauc gap 22% low and 29% (27 cases). Over amorphous materials of all sorts, they were 1% high and 2% for 50 bond lengths, and 1% high and 13% for 53 coordination numbers. Between like materials the Tauc gap did no better than predicting no change. There were too few cases to judge dielectric constant κ. No formation energy or thermal conductivity was compared.", "properties": {"density": {"bar": "met", "least_change_taken_as_resolved": "10%"}, "Young's modulus": {"bar": "missed, with an error in a change of 20%, against a bar of 13% and 44% for predicting no change", "least_change_taken_as_resolved": "22%"}, "refractive index": {"bar": "missed, with an error in a change of 11%, against a bar of 3.5% and 22% for predicting no change", "least_change_taken_as_resolved": "13%"}, "mean bond length": {"bar": "missed, with an error in a change of 2.7% among films, against a bar of 2% and 22% for predicting no change", "least_change_taken_as_resolved": "4%"}, "mean coordination number": {"bar": "missed, with an error in a change of 13% (15% among films), against a bar of 10% and 69% for predicting no change", "least_change_taken_as_resolved": "17%"}}, "failed": {"Tauc gap, between like materials": "an error in a change of 29%, against a bar of 9% and 24% for predicting no change"}}, "atoms_in_the_cell": {"Ge": 13, "S": 30, "Se": 57}, "density_g_per_cm3": 3.565, "youngs_modulus_gpa": 10.589, "mean_coordination": 2.26, "mean_bond_length_angstrom": 2.294, "formation_energy_ev_per_atom": -0.025, "static_dielectric_constant": 6.643, "refractive_index": 2.357, "tauc_gap_ev": 1.873, "bulk_modulus_gpa": 9.352, "shear_modulus_gpa": 4.037, "electronic_dielectric_constant": 5.59, "hse06_gap_between_levels_at_gamma_ev": 2.19, "failures": [], "structure_from_the_learned_potential": {"cubic_cell_side_angstrom": 14.395, "positions_angstrom": {"Ge": [[12.88, 4.9, 14.252], [4.664, 13.587, 3.011], [9.445, 4.69, 4.715], [11.082, 7.662, 13.888], [12.189, 3.953, 6.322], [12.252, 13.468, 7.761], [2.114, 1.314, 3.976], [2.524, 4.608, 4.384], [12.556, 1.98, 14.276], [1.9, 7.816, 5.673], [3.449, 13.475, 6.181], [8.269, 8.541, 0.16], [10.939, 12.532, 5.358]], "S": [[1.675, 5.645, 6.151], [1.456, 13.417, 13.822], [5.253, 13.624, 11.206], [11.781, 11.382, 7.072], [1.579, 13.826, 5.027], [13.396, 4.734, 9.378], [4.154, 5.226, 13.429], [13.52, 11.239, 3.624], [5.281, 14.084, 5.124], [3.198, 11.389, 6.922], [4.153, 5.778, 3.394], [3.457, 13.026, 13.82], [3.845, 11.23, 12.924], [11.615, 3.568, 1.146], [13.838, 2.767, 9.141], [10.603, 2.856, 5.217], [8.071, 0.392, 2.982], [7.986, 11.097, 6.446], [8.289, 10.191, 1.65], [12.921, 5.498, 4.879], [1.793, 8.626, 8.975], [3.171, 2.708, 5.372], [14.198, 3.288, 13.453], [12.124, 0.008, 5.728], [8.705, 5.635, 6.671], [10.384, 13.909, 13.424], [9.019, 7.653, 6.479], [4.757, 1.158, 11.566], [5.082, 6.121, 9.333], [8.079, 11.954, 11.178]], "Se": [[4.164, 8.53, 5.723], [3.08, 4.038, 11.912], [8.646, 13.061, 5.704], [14.099, 2.645, 6.91], [1.132, 10.339, 10.177], [2.232, 6.024, 10.93], [11.363, 4.852, 8.423], [3.451, 1.011, 2.071], [10.274, 1.928, 8.931], [8.36, 8.976, 3.527], [0.96, 6.694, 12.749], [13.429, 9.08, 4.272], [0.004, 2.282, 3.484], [12.202, 12.866, 14.069], [3.762, 12.186, 8.982], [5.661, 1.69, 13.498], [11.092, 6.175, 3.761], [6.315, 7.47, 13.672], [9.752, 9.292, 12.846], [11.285, 1.248, 12.394], [3.578, 0.068, 8.328], [9.567, 6.773, 1.114], [7.441, 4.012, 3.608], [7.579, 6.028, 12.328], [6.605, 2.627, 9.134], [11.157, 8.092, 6.848], [13.796, 6.548, 1.373], [1.136, 8.406, 3.491], [11.762, 5.931, 12.445], [8.346, 4.297, 13.778], [4.525, 10.056, 1.841], [0.782, 0.277, 12.12], [11.774, 10.027, 10.188], [13.691, 9.48, 11.403], [6.817, 10.154, 4.839], [12.973, 0.061, 1.249], [6.02, 7.932, 8.458], [5.285, 4.273, 8.102], [7.826, 8.553, 9.82], [8.382, 2.251, 7.593], [0.067, 13.736, 8.612], [1.198, 4.051, 2.447], [3.159, 9.688, 14.372], [2.513, 6.108, 0.2], [11.401, 11.587, 3.218], [5.198, 6.475, 5.203], [6.737, 13.462, 1.826], [13.018, 8.598, 0.458], [11.429, 7.882, 9.175], [13.978, 13.078, 10.831], [0.432, 8.896, 7.157], [6.796, 10.17, 11.25], [3.303, 11.596, 3.132], [8.174, 2.418, 2.04], [7.132, 13.508, 9.935], [7.854, 2.27, 12.773], [10.474, 13.98, 9.261]]}}, "structure_relaxed_by_dft": {"cubic_cell_side_angstrom": 14.398, "positions_angstrom": {"Ge": [[12.881, 4.882, 14.273], [4.685, 13.671, 3.085], [9.457, 4.717, 4.79], [11.118, 7.671, 13.832], [12.202, 3.928, 6.315], [12.14, 13.39, 7.808], [2.112, 1.328, 3.986], [2.505, 4.627, 4.264], [12.506, 1.953, 14.309], [1.829, 7.846, 5.597], [3.448, 13.494, 6.26], [8.28, 8.584, 0.034], [10.814, 12.469, 5.385]], "S": [[1.597, 5.664, 6.016], [1.34, 13.594, 13.765], [5.328, 13.583, 11.149], [11.586, 11.301, 7.13], [1.589, 13.846, 5.079], [13.368, 4.586, 9.434], [4.222, 5.077, 13.59], [13.456, 11.358, 3.614], [5.257, 14.22, 5.192], [3.228, 11.405, 6.968], [4.153, 5.828, 3.328], [3.335, 13.081, 13.716], [3.632, 11.234, 12.924], [11.585, 3.566, 1.171], [13.786, 2.639, 9.122], [10.562, 2.841, 5.256], [8.043, 0.535, 3.105], [7.841, 11.033, 6.37], [8.273, 10.269, 1.528], [12.922, 5.495, 4.879], [1.733, 8.355, 8.843], [3.203, 2.771, 5.311], [14.17, 3.236, 13.466], [11.997, 14.343, 5.776], [8.725, 5.714, 6.733], [10.349, 13.906, 13.387], [9.119, 7.712, 6.49], [4.805, 1.11, 11.522], [5.142, 6.307, 9.301], [8.15, 12.01, 11.259]], "Se": [[4.113, 8.507, 5.719], [3.104, 3.864, 12.12], [8.514, 13.018, 5.693], [14.108, 2.604, 6.886], [1.365, 10.045, 10.158], [2.294, 5.819, 11.067], [11.372, 4.801, 8.429], [3.431, 1.019, 2.055], [10.345, 1.929, 8.958], [8.414, 9.082, 3.409], [1.075, 6.608, 12.87], [13.426, 9.18, 4.202], [14.394, 2.279, 3.515], [12.124, 12.84, 14.072], [3.947, 12.162, 9.012], [5.682, 1.556, 13.496], [11.078, 6.137, 3.753], [6.309, 7.503, 13.562], [9.824, 9.31, 12.745], [11.28, 1.253, 12.389], [3.495, 0.036, 8.432], [9.566, 6.844, 1.049], [7.427, 4.147, 3.671], [7.595, 6.054, 12.246], [6.649, 2.767, 9.236], [11.286, 8.009, 6.829], [13.768, 6.536, 1.396], [1.134, 8.514, 3.419], [11.802, 5.902, 12.427], [8.315, 4.347, 13.754], [4.637, 10.207, 1.837], [0.717, 0.334, 12.005], [12.0, 10.072, 10.137], [13.842, 9.374, 11.397], [6.737, 10.079, 4.74], [12.859, 0.035, 1.285], [6.096, 8.094, 8.386], [5.366, 4.412, 8.155], [7.89, 8.68, 9.792], [8.391, 2.243, 7.691], [0.018, 13.53, 8.534], [1.165, 4.003, 2.35], [3.155, 9.729, 0.103], [2.634, 6.083, 0.305], [11.326, 11.592, 3.221], [5.125, 6.44, 5.217], [6.793, 13.548, 1.944], [13.067, 8.583, 0.405], [11.515, 7.92, 9.161], [14.12, 12.913, 10.766], [0.336, 8.872, 7.108], [6.857, 10.244, 11.276], [3.36, 11.665, 3.197], [8.071, 2.533, 2.086], [7.254, 13.563, 9.959], [7.86, 2.246, 12.852], [10.446, 13.976, 9.374]]}}, "run_times": ["melt and quench on a learned NEP in LAMMPS, and an anneal on PET-MAD-S 1.6, 6 runs (100 atoms): 943 to 1,078 s each on 4 vCPUs (AMD EPYC).", "r²SCAN+rVV10 relaxation in VASP, 6 runs (100 atoms): 916 to 2,872 s each on 16 vCPUs (AMD EPYC, Intel Xeon).", "r²SCAN response to a field in VASP, 4 runs (100 atoms): 2,133 to 2,995 s each on 16 vCPUs (AMD EPYC, Intel Xeon).", "r²SCAN+rVV10 force constants in VASP, 4 runs (100 atoms): 514 to 1,040 s each on 16 vCPUs (AMD EPYC, Intel Xeon).", "r²SCAN+rVV10 elastic constants in VASP, 6 runs (100 atoms): 970 to 1,637 s each on 16 vCPUs (AMD EPYC, Intel Xeon).", "HSE06 levels in VASP, 4 runs (100 atoms): 155 to 253 s each on 16 vCPUs (AMD EPYC, Intel Xeon).", "r²SCAN optical spectrum in VASP, 4 runs (100 atoms): 461 to 1,306 s each on 16 vCPUs (AMD EPYC, Intel Xeon)."]}